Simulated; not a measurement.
{"material": "amorphous Ga₀.₉Zr₀.₁O₁.₅₅ on GaSb", "family": "amorphous insulators on silicon, germanium and other cubic channels", "design": {"channel": "GaSb", "host": "Ga", "guest": "Zr", "share": 0.1, "nitrogen": 0}, "what": "one periodic stack of amorphous Ga₀.₉Zr₀.₁O₁.₅₅ and GaSb(001), with two interfaces", "formula": "Ga112Zr7O122Sb40", "method": "A stack is periodic, with two abrupt interfaces on GaSb(001), and has no native oxide, interlayer, hydrogen or fixed charge. Both of the channel's faces end in Ga. The insulator has just enough extra anions to take the electrons of the faces' cut bonds. The insulator was melted and quenched between the faces by the learned potential PET-MAD, with every mass set to 25 u, under restraints that keep the channel whole, its back bonds free of anions, the anions apart and the film unpolarised. Then r²SCAN relaxed it for up to about eight steps at one k-point, with the channel's inner planes held, and lined up the two sides by the potentials at their atoms. The insulator's edges are medians over 6 cells of the glass alone, which PET-MAD quenched and r²SCAN relaxed. They are from PBE0 with 1/ε∞ of exact exchange, in one snapshot of PET-MAD's zero-point and 300 K vibrations. The channel's edges are HSE06's at r²SCAN's lattice, with the valence edge raised as spin–orbit coupling raises r²SCAN's. The code is our DFT code, but for the channel's lattice and spin–orbit shift and the glass's ε∞, which are VASP's.", "check_against_measurements": {"summary": "This method failed its check, against internal photoemission from one group on 12 channels and photoemission from seven groups on silicon. Between channels, a change in the insulator's conduction edge over the channel's valence edge was 0.68 eV off (root mean square), where 0.5 was allowed and predicting no change gives 0.70. A change of insulator was 0.69 eV off for electrons, against 0.64, and 0.87 for holes, against 0.92. Without silica, both were about twice as far off as predicting no change. Against internal photoemission, the conduction edges of insulators other than silica lay 0.5 eV too low on silicon, on average, and 0.5 eV too high on germanium. Barriers for holes were 0.7 eV too high on average, and Al₂O₃'s and HfO₂'s on silicon 0.9 to 2.3 eV too high. Nine of the alloy channels weren't compared, SiGe among them. The channel's gap, which the barrier for electrons subtracts, is unchecked, as are the density, the permittivity and the bonds.", "properties": {}}, "caveats": ["The potential feels no long-range field, and it sets where the ions near the interface end up, and so the interface's dipole. Melting eight pairs again in r²SCAN moved their mean barriers by up to 0.7 eV, and the standard errors leave that out.", "A stack has a gap if r²SCAN gives it over 0.3 eV at its one k-point. The others are averaged in, and the mean is unsound if they are the majority.", "By our own rule, a cell is partly crystallised if its cations' strongest Bragg peak is over half a perfect crystal's. Glassy ones have 0.15 to 0.4 of it, and some lie between.", "The hybrid's gaps of these glasses can miss those of real films by about 2 eV either way. Silica's is 9.9 eV against a measured 8.9 (Afanas'ev and Stesmans, 2000)."], "this_stack": {"electron_barrier_ev": 0.531, "hole_barrier_ev": 3.88, "r2scan_gap_at_one_k_point_ev": 0.958}, "mean_of_all_stacks": {"electron_barrier_ev": 0.39, "hole_barrier_ev": 4.018, "percent_with_a_gap": 100.0}, "partly_crystallised": false, "strongest_bragg_peak_of_the_cations": 0.172, "mean_atom_of_the_channel_faces": {"bonds_to_insulator_anions": 2.0, "bonds_to_insulator_cations": 0.312, "bonds_along_the_face": 0.0, "share_with_under_four_bonds": 0.062}, "largest_force_left_ev_angstrom": 0.114, "quench_ps": 14.7, "structure_from_learned_potential": {"lattice_angstrom": [[12.272, 0.0, 0.0], [0.0, 12.272, 0.0], [0.0, 0.0, 33.654]], "sites_fractional": [["Ga", 0.0069, 0.9611, 0.4652], ["Ga", 0.2625, 0.2722, 0.4563], ["Ga", 0.0102, 0.5137, 0.4625], ["Ga", 0.2204, 0.7165, 0.4478], ["Ga", 0.5154, 0.0208, 0.4567], ["Ga", 0.7318, 0.2144, 0.4494], ["Ga", 0.474, 0.4486, 0.4543], ["Ga", 0.7649, 0.7852, 0.4562], ["Sb", 0.1205, 0.3818, 0.4119], ["Sb", 0.3747, 0.1302, 0.4115], ["Sb", 0.1212, 0.8691, 0.4076], ["Sb", 0.3796, 0.6117, 0.4117], ["Sb", 0.621, 0.3587, 0.4064], ["Sb", 0.8916, 0.1103, 0.4144], ["Sb", 0.6223, 0.8823, 0.4096], ["Sb", 0.8695, 0.6255, 0.4154], ["Ga", 0.9996, 0.2491, 0.367], ["Ga", 0.2512, 0.0019, 0.3659], ["Ga", 0.9906, 0.7438, 0.3651], ["Ga", 0.248, 0.4984, 0.3649], ["Ga", 0.4941, 0.2426, 0.362], ["Ga", 0.7557, 0.0028, 0.3656], ["Ga", 0.4995, 0.748, 0.3661], ["Ga", 0.7487, 0.5002, 0.3668], ["Sb", 0.125, 0.125, 0.3191], ["Sb", 0.375, 0.375, 0.3191], ["Sb", 0.125, 0.625, 0.3191], ["Sb", 0.375, 0.875, 0.3191], ["Sb", 0.625, 0.125, 0.3191], ["Sb", 0.875, 0.375, 0.3191], ["Sb", 0.625, 0.625, 0.3191], ["Sb", 0.875, 0.875, 0.3191], ["Ga", 0.0, 0.0, 0.2735], ["Ga", 0.25, 0.25, 0.2735], ["Ga", 0.0, 0.5, 0.2735], ["Ga", 0.25, 0.75, 0.2735], ["Ga", 0.5, 0.0, 0.2735], ["Ga", 0.75, 0.25, 0.2735], ["Ga", 0.5, 0.5, 0.2735], ["Ga", 0.75, 0.75, 0.2735], ["Sb", 0.125, 0.375, 0.2279], ["Sb", 0.375, 0.125, 0.2279], ["Sb", 0.125, 0.875, 0.2279], ["Sb", 0.375, 0.625, 0.2279], ["Sb", 0.625, 0.375, 0.2279], ["Sb", 0.875, 0.125, 0.2279], ["Sb", 0.625, 0.875, 0.2279], ["Sb", 0.875, 0.625, 0.2279], ["Ga", 0.0, 0.25, 0.1823], ["Ga", 0.25, 0.0, 0.1823], ["Ga", 0.0, 0.75, 0.1823], ["Ga", 0.25, 0.5, 0.1823], ["Ga", 0.5, 0.25, 0.1823], ["Ga", 0.75, 0.0, 0.1823], ["Ga", 0.5, 0.75, 0.1823], ["Ga", 0.75, 0.5, 0.1823], ["Sb", 0.125, 0.125, 0.1367], ["Sb", 0.375, 0.375, 0.1367], ["Sb", 0.125, 0.625, 0.1367], ["Sb", 0.375, 0.875, 0.1367], ["Sb", 0.625, 0.125, 0.1367], ["Sb", 0.875, 0.375, 0.1367], ["Sb", 0.625, 0.625, 0.1367], ["Sb", 0.875, 0.875, 0.1367], ["Ga", 0.0085, 0.994, 0.0898], ["Ga", 0.2557, 0.2405, 0.0911], ["Ga", 0.9986, 0.502, 0.0919], ["Ga", 0.2489, 0.7521, 0.0917], ["Ga", 0.4975, 0.0009, 0.0886], ["Ga", 0.7532, 0.2477, 0.0884], ["Ga", 0.5121, 0.4905, 0.0911], ["Ga", 0.75, 0.7488, 0.0909], ["Sb", 0.131, 0.3762, 0.052], ["Sb", 0.3571, 0.1034, 0.0401], ["Sb", 0.1507, 0.8879, 0.0429], ["Sb", 0.3928, 0.6325, 0.0521], ["Sb", 0.6296, 0.3689, 0.0404], ["Sb", 0.8858, 0.1233, 0.0441], ["Sb", 0.6291, 0.8753, 0.0432], ["Sb", 0.8697, 0.6194, 0.0448], ["Ga", 0.0017, 0.2707, 0.0041], ["Ga", 0.2742, 0.9895, 0.9654], ["Ga", 0.9815, 0.7849, 0.0183], ["Ga", 0.284, 0.482, 0.0157], ["Ga", 0.4632, 0.2572, 0.0038], ["Ga", 0.7788, 0.9796, 0.0001], ["Ga", 0.5293, 0.7243, 0.9993], ["Ga", 0.7385, 0.5141, 0.9927], ["Ga", 0.8685, 0.8643, 0.9353], ["O", 0.6769, 0.8679, 0.8212], ["O", 0.6649, 0.8474, 0.5929], ["O", 0.4506, 0.9639, 0.4994], ["O", 0.6249, 0.6153, 0.981], ["O", 0.8981, 0.7951, 0.709], ["O", 0.0339, 0.5425, 0.9598], ["O", 0.1152, 0.6244, 0.4759], ["Zr", 0.8341, 0.6162, 0.8934], ["O", 0.1164, 0.4228, 0.835], ["O", 0.7356, 0.4564, 0.7489], ["O", 0.5704, 0.5151, 0.7101], ["O", 0.572, 0.2876, 0.7268], ["O", 0.425, 0.1744, 0.6846], ["O", 0.781, 0.4191, 0.6587], ["O", 0.1003, 0.9069, 0.8616], ["O", 0.0108, 0.2728, 0.7875], ["O", 0.1849, 0.8834, 0.947], ["Ga", 0.5902, 0.8984, 0.6391], ["Ga", 0.0709, 0.8535, 0.8113], ["O", 0.8016, 0.5091, 0.9421], ["Ga", 0.7087, 0.3551, 0.837], ["O", 0.1978, 0.5234, 0.7714], ["Ga", 0.2162, 0.683, 0.6785], ["Ga", 0.1205, 0.2394, 0.5314], ["O", 0.7593, 0.3955, 0.5684], ["O", 0.75, 0.9593, 0.9458], ["O", 0.5955, 0.6097, 0.5605], ["O", 0.3887, 0.1979, 0.5918], ["O", 0.6295, 0.1142, 0.4752], ["O", 0.5472, 0.0671, 0.7826], ["O", 0.0754, 0.9655, 0.6013], ["O", 0.9803, 0.5617, 0.8671], ["Ga", 0.4081, 0.7933, 0.7293], ["O", 0.9248, 0.7257, 0.6308], ["O", 0.1536, 0.3906, 0.5248], ["Ga", 0.8976, 0.1769, 0.8022], ["Ga", 0.0842, 0.4087, 0.7651], ["O", 0.2189, 0.4783, 0.8974], ["O", 0.3557, 0.4097, 0.7252], ["Ga", 0.6299, 0.1862, 0.7649], ["Ga", 0.4046, 0.0159, 0.6688], ["Ga", 0.3483, 0.7978, 0.6069], ["O", 0.7764, 0.6861, 0.767], ["Ga", 0.6183, 0.7575, 0.5517], ["O", 0.7607, 0.6433, 0.6869], ["O", 0.9599, 0.4882, 0.7841], ["Ga", 0.2392, 0.3507, 0.8646], ["O", 0.3684, 0.6439, 0.6065], ["O", 0.6639, 0.639, 0.895], ["Ga", 0.5608, 0.593, 0.9294], ["O", 0.2858, 0.8908, 0.5665], ["Ga", 0.6127, 0.3033, 0.9357], ["Ga", 0.8183, 0.5461, 0.7806], ["Ga", 0.1653, 0.9287, 0.6415], ["O", 0.9768, 0.5441, 0.6946], ["O", 0.8672, 0.8027, 0.5675], ["O", 0.9168, 0.4597, 0.4988], ["Ga", 0.3666, 0.8618, 0.5201], ["Ga", 0.9394, 0.4334, 0.9494], ["O", 0.5522, 0.8146, 0.7353], ["Ga", 0.6378, 0.7496, 0.8567], ["Ga", 0.981, 0.0072, 0.8688], ["O", 0.1563, 0.6865, 0.8984], ["O", 0.4944, 0.2134, 0.9497], ["O", 0.4384, 0.1046, 0.8666], ["O", 0.7881, 0.4857, 0.8328], ["O", 0.4627, 0.768, 0.5484], ["O", 0.1411, 0.1933, 0.5844], ["Ga", 0.7348, 0.7733, 0.7173], ["O", 0.7779, 0.1326, 0.7767], ["Ga", 0.9866, 0.713, 0.5808], ["O", 0.732, 0.8995, 0.7509], ["Zr", 0.9538, 0.411, 0.8422], ["O", 0.3666, 0.3706, 0.9909], ["O", 0.2808, 0.55, 0.9655], ["O", 0.2232, 0.7895, 0.6394], ["Ga", 0.5862, 0.9107, 0.7787], ["O", 0.1116, 0.7099, 0.8099], ["O", 0.073, 0.2773, 0.9557], ["O", 0.6427, 0.0968, 0.5768], ["O", 0.4087, 0.4369, 0.6541], ["O", 0.1266, 0.911, 0.7638], ["Ga", 0.3047, 0.432, 0.5326], ["O", 0.0702, 0.935, 0.6824], ["O", 0.5961, 0.8715, 0.8913], ["Ga", 0.3892, 0.1458, 0.9145], ["O", 0.346, 0.4123, 0.8335], ["O", 0.5853, 0.4781, 0.4892], ["O", 0.0245, 0.1633, 0.6571], ["O", 0.7095, 0.845, 0.6664], ["O", 0.095, 0.777, 0.5512], ["Ga", 0.8052, 0.8032, 0.8013], ["O", 0.9811, 0.117, 0.9059], ["O", 0.8466, 0.2086, 0.6103], ["Ga", 0.3102, 0.51, 0.6235], ["Ga", 0.3859, 0.7715, 0.8264], ["O", 0.4701, 0.4973, 0.7843], ["Ga", 0.0671, 0.4563, 0.6693], ["Ga", 0.8076, 0.8302, 0.6215], ["O", 0.7467, 0.1022, 0.873], ["O", 0.2434, 0.1122, 0.9336], ["O", 0.2586, 0.7812, 0.4956], ["O", 0.5745, 0.2727, 0.5455], ["Ga", 0.1571, 0.5749, 0.9366], ["Ga", 0.2415, 0.998, 0.7475], ["Ga", 0.4582, 0.8616, 0.916], ["Ga", 0.4272, 0.0461, 0.8189], ["Ga", 0.1, 0.4449, 0.5746], ["O", 0.4129, 0.9844, 0.9426], ["O", 0.77, 0.256, 0.5019], ["O", 0.4436, 0.8624, 0.6417], ["O", 0.7039, 0.8021, 0.5092], ["Ga", 0.8635, 0.3514, 0.5289], ["O", 0.8436, 0.2742, 0.8391], ["O", 0.9272, 0.3589, 0.9006], ["O", 0.4487, 0.5422, 0.8939], ["Ga", 0.201, 0.8312, 0.8977], ["O", 0.1904, 0.5467, 0.656], ["Ga", 0.3234, 0.4258, 0.7793], ["Zr", 0.1539, 0.5841, 0.8487], ["O", 0.1318, 0.7204, 0.7193], ["O", 0.3001, 0.5869, 0.529], ["Ga", 0.5832, 0.419, 0.7571], ["O", 0.8808, 0.8755, 0.4768], ["Ga", 0.2626, 0.1723, 0.6161], ["O", 0.4813, 0.7351, 0.9463], ["Ga", 0.7178, 0.5023, 0.6955], ["Ga", 0.913, 0.6668, 0.682], ["Ga", 0.9603, 0.0264, 0.6635], ["Zr", 0.8216, 0.2176, 0.9043], ["O", 0.1592, 0.2187, 0.8625], ["O", 0.6721, 0.1108, 0.713], ["O", 0.2318, 0.2627, 0.6609], ["O", 0.0604, 0.5856, 0.5642], ["Zr", 0.3742, 0.4336, 0.9328], ["O", 0.3358, 0.2967, 0.9044], ["O", 0.0857, 0.3576, 0.7113], ["Zr", 0.6043, 0.4387, 0.5434], ["O", 0.1926, 0.1835, 0.4907], ["O", 0.286, 0.0674, 0.7951], ["Zr", 0.1516, 0.176, 0.8016], ["O", 0.3462, 0.9368, 0.7141], ["O", 0.4445, 0.459, 0.5578], ["O", 0.8666, 0.9178, 0.8828], ["O", 0.5141, 0.6882, 0.8334], ["Ga", 0.4353, 0.6151, 0.5576], ["Ga", 0.7809, 0.0324, 0.7347], ["Ga", 0.67, 0.157, 0.5263], ["O", 0.5444, 0.4353, 0.9451], ["Ga", 0.4285, 0.5276, 0.6998], ["O", 0.0325, 0.3881, 0.6204], ["O", 0.2728, 0.0361, 0.6423], ["Ga", 0.7899, 0.0768, 0.5916], ["O", 0.1569, 0.1234, 0.7364], ["Ga", 0.1218, 0.2162, 0.6961], ["Ga", 0.9983, 0.8885, 0.7316], ["O", 0.2156, 0.3098, 0.7793], ["O", 0.3576, 0.3767, 0.482], ["O", 0.3075, 0.6347, 0.8347], ["O", 0.3441, 0.8347, 0.8775], ["O", 0.5463, 0.0411, 0.65], ["O", 0.9361, 0.8669, 0.7883], ["O", 0.8504, 0.9819, 0.6282], ["Ga", 0.7107, 0.9704, 0.8903], ["Ga", 0.3614, 0.3099, 0.684], ["O", 0.6816, 0.3214, 0.8876], ["O", 0.2475, 0.4254, 0.587], ["O", 0.0026, 0.0793, 0.8202], ["O", 0.6148, 0.2611, 0.6338], ["O", 0.3629, 0.6655, 0.6984], ["O", 0.891, 0.7235, 0.9294], ["O", 0.8099, 0.0381, 0.539], ["O", 0.9063, 0.8871, 0.9883], ["Ga", 0.5786, 0.1871, 0.6817], ["Ga", 0.1695, 0.6644, 0.5264], ["Ga", 0.5327, 0.1966, 0.5928], ["Ga", 0.1964, 0.6754, 0.7651], ["Ga", 0.751, 0.3273, 0.6201], ["Ga", 0.8221, 0.8938, 0.5276], ["O", 0.068, 0.9928, 0.5123], ["O", 0.7953, 0.7176, 0.8474], ["O", 0.9798, 0.2761, 0.5511], ["O", 0.9184, 0.0236, 0.7172], ["O", 0.8939, 0.3708, 0.995], ["Ga", 0.1308, 0.9237, 0.5538], ["O", 0.6177, 0.3127, 0.7988], ["Ga", 0.0025, 0.2385, 0.6077], ["O", 0.3218, 0.7584, 0.7725], ["Ga", 0.1162, 0.1831, 0.9178], ["Ga", 0.4365, 0.5483, 0.8382], ["O", 0.4501, 0.9, 0.8074], ["O", 0.7354, 0.2301, 0.9525]]}, "structure_after_r2scan": {"lattice_angstrom": [[12.272, 0.0, 0.0], [0.0, 12.272, 0.0], [0.0, 0.0, 33.654]], "sites_fractional": [["Ga", 0.0002, 0.9681, 0.4643], ["Ga", 0.2609, 0.2724, 0.4565], ["Ga", 0.0076, 0.5181, 0.4627], ["Ga", 0.2186, 0.7187, 0.4475], ["Ga", 0.5134, 0.0227, 0.4565], ["Ga", 0.7275, 0.2176, 0.4489], ["Ga", 0.4702, 0.4501, 0.4535], ["Ga", 0.7617, 0.7877, 0.4555], ["Sb", 0.1197, 0.384, 0.4131], ["Sb", 0.3729, 0.1319, 0.4119], ["Sb", 0.1189, 0.8712, 0.4084], ["Sb", 0.3774, 0.6138, 0.4121], ["Sb", 0.6175, 0.3603, 0.4063], ["Sb", 0.8886, 0.1147, 0.4147], ["Sb", 0.6203, 0.8845, 0.4093], ["Sb", 0.8679, 0.6281, 0.4157], ["Ga", 0.0006, 0.2509, 0.3668], ["Ga", 0.2503, 0.0015, 0.3658], ["Ga", 0.9909, 0.7447, 0.3648], ["Ga", 0.2477, 0.4983, 0.3648], ["Ga", 0.4933, 0.2418, 0.3616], ["Ga", 0.7557, 0.0034, 0.3652], ["Ga", 0.4988, 0.7478, 0.3657], ["Ga", 0.7484, 0.5008, 0.3666], ["Sb", 0.125, 0.125, 0.3191], ["Sb", 0.375, 0.375, 0.3191], ["Sb", 0.125, 0.625, 0.3191], ["Sb", 0.375, 0.875, 0.3191], ["Sb", 0.625, 0.125, 0.3191], ["Sb", 0.875, 0.375, 0.3191], ["Sb", 0.625, 0.625, 0.3191], ["Sb", 0.875, 0.875, 0.3191], ["Ga", 0.0, 0.0, 0.2735], ["Ga", 0.25, 0.25, 0.2735], ["Ga", 0.0, 0.5, 0.2735], ["Ga", 0.25, 0.75, 0.2735], ["Ga", 0.5, 0.0, 0.2735], ["Ga", 0.75, 0.25, 0.2735], ["Ga", 0.5, 0.5, 0.2735], ["Ga", 0.75, 0.75, 0.2735], ["Sb", 0.125, 0.375, 0.2279], ["Sb", 0.375, 0.125, 0.2279], ["Sb", 0.125, 0.875, 0.2279], ["Sb", 0.375, 0.625, 0.2279], ["Sb", 0.625, 0.375, 0.2279], ["Sb", 0.875, 0.125, 0.2279], ["Sb", 0.625, 0.875, 0.2279], ["Sb", 0.875, 0.625, 0.2279], ["Ga", 0.0, 0.25, 0.1823], ["Ga", 0.25, 0.0, 0.1823], ["Ga", 0.0, 0.75, 0.1823], ["Ga", 0.25, 0.5, 0.1823], ["Ga", 0.5, 0.25, 0.1823], ["Ga", 0.75, 0.0, 0.1823], ["Ga", 0.5, 0.75, 0.1823], ["Ga", 0.75, 0.5, 0.1823], ["Sb", 0.125, 0.125, 0.1367], ["Sb", 0.375, 0.375, 0.1367], ["Sb", 0.125, 0.625, 0.1367], ["Sb", 0.375, 0.875, 0.1367], ["Sb", 0.625, 0.125, 0.1367], ["Sb", 0.875, 0.375, 0.1367], ["Sb", 0.625, 0.625, 0.1367], ["Sb", 0.875, 0.875, 0.1367], ["Ga", 0.0068, 0.9961, 0.0898], ["Ga", 0.2549, 0.2404, 0.0909], ["Ga", 0.9982, 0.5021, 0.092], ["Ga", 0.2475, 0.7543, 0.0917], ["Ga", 0.4959, 0.0015, 0.0884], ["Ga", 0.7521, 0.2495, 0.0878], ["Ga", 0.511, 0.4928, 0.0909], ["Ga", 0.7498, 0.7488, 0.0911], ["Sb", 0.1318, 0.3775, 0.0519], ["Sb", 0.3581, 0.1066, 0.0383], ["Sb", 0.1499, 0.8901, 0.0428], ["Sb", 0.3926, 0.6366, 0.0517], ["Sb", 0.6289, 0.373, 0.039], ["Sb", 0.8869, 0.127, 0.0431], ["Sb", 0.6281, 0.8758, 0.0438], ["Sb", 0.8692, 0.6201, 0.0446], ["Ga", 0.0035, 0.2755, 0.0031], ["Ga", 0.2792, 0.0029, 0.9657], ["Ga", 0.9825, 0.7844, 0.019], ["Ga", 0.2834, 0.4864, 0.0163], ["Ga", 0.4636, 0.2633, 0.0028], ["Ga", 0.7787, 0.9797, 0.0022], ["Ga", 0.5279, 0.7297, 0.9989], ["Ga", 0.7358, 0.5218, 0.9925], ["Ga", 0.8683, 0.867, 0.937], ["O", 0.6721, 0.8706, 0.8179], ["O", 0.6587, 0.8529, 0.5926], ["O", 0.4541, 0.9654, 0.5006], ["O", 0.6236, 0.6231, 0.9797], ["O", 0.8986, 0.7996, 0.7087], ["O", 0.0337, 0.5497, 0.9599], ["O", 0.1137, 0.6281, 0.4762], ["Zr", 0.8303, 0.6219, 0.8929], ["O", 0.1153, 0.4359, 0.835], ["O", 0.7323, 0.4645, 0.7479], ["O", 0.5671, 0.5226, 0.7088], ["O", 0.5658, 0.2954, 0.726], ["O", 0.4215, 0.18, 0.6846], ["O", 0.7773, 0.4244, 0.6583], ["O", 0.0996, 0.9144, 0.861], ["O", 0.0083, 0.2819, 0.7878], ["O", 0.1895, 0.8968, 0.9469], ["Ga", 0.5866, 0.9027, 0.6393], ["Ga", 0.0678, 0.8625, 0.8105], ["O", 0.7996, 0.515, 0.9418], ["Ga", 0.7075, 0.3632, 0.836], ["O", 0.1959, 0.5312, 0.7683], ["Ga", 0.2146, 0.6887, 0.6767], ["Ga", 0.115, 0.2415, 0.5304], ["O", 0.7545, 0.4007, 0.5681], ["O", 0.7461, 0.9572, 0.9479], ["O", 0.5874, 0.6187, 0.5578], ["O", 0.3861, 0.2043, 0.593], ["O", 0.6267, 0.1172, 0.4749], ["O", 0.5464, 0.0753, 0.7804], ["O", 0.0696, 0.9717, 0.602], ["O", 0.9766, 0.5715, 0.8656], ["Ga", 0.4029, 0.8007, 0.728], ["O", 0.9193, 0.7317, 0.6294], ["O", 0.1484, 0.3932, 0.524], ["Ga", 0.896, 0.1841, 0.8016], ["Ga", 0.0823, 0.417, 0.7631], ["O", 0.2177, 0.4898, 0.8971], ["O", 0.3547, 0.4158, 0.7243], ["Ga", 0.63, 0.1946, 0.7631], ["Ga", 0.401, 0.0223, 0.6679], ["Ga", 0.3499, 0.8033, 0.6039], ["O", 0.775, 0.6937, 0.7662], ["Ga", 0.609, 0.7671, 0.5508], ["O", 0.7602, 0.6491, 0.6867], ["O", 0.9592, 0.4962, 0.7826], ["Ga", 0.2373, 0.3631, 0.864], ["O", 0.3676, 0.6467, 0.6072], ["O", 0.6608, 0.6456, 0.8934], ["Ga", 0.558, 0.6022, 0.9283], ["O", 0.2771, 0.9022, 0.5659], ["Ga", 0.6118, 0.312, 0.9346], ["Ga", 0.8175, 0.5532, 0.7789], ["Ga", 0.1662, 0.9319, 0.6398], ["O", 0.9769, 0.5514, 0.6933], ["O", 0.8634, 0.8112, 0.5663], ["O", 0.9177, 0.4685, 0.5018], ["Ga", 0.3591, 0.8718, 0.5199], ["Ga", 0.939, 0.441, 0.9491], ["O", 0.5463, 0.8227, 0.7339], ["Ga", 0.6356, 0.7577, 0.8551], ["Ga", 0.9803, 0.0146, 0.8691], ["O", 0.1535, 0.6974, 0.8993], ["O", 0.4937, 0.2215, 0.9483], ["O", 0.4366, 0.1195, 0.8636], ["O", 0.7878, 0.493, 0.8315], ["O", 0.4503, 0.7786, 0.5527], ["O", 0.137, 0.1984, 0.5839], ["Ga", 0.737, 0.7811, 0.7161], ["O", 0.7777, 0.1369, 0.7761], ["Ga", 0.9811, 0.7193, 0.5792], ["O", 0.7287, 0.909, 0.7481], ["Zr", 0.9529, 0.4195, 0.841], ["O", 0.3648, 0.3758, 0.9905], ["O", 0.2804, 0.5571, 0.9661], ["O", 0.2243, 0.794, 0.6375], ["Ga", 0.583, 0.9183, 0.7762], ["O", 0.1073, 0.7183, 0.8085], ["O", 0.0742, 0.2862, 0.9546], ["O", 0.6377, 0.1042, 0.5775], ["O", 0.4048, 0.4418, 0.6531], ["O", 0.1232, 0.9202, 0.7632], ["Ga", 0.3011, 0.4349, 0.5319], ["O", 0.072, 0.9403, 0.6813], ["O", 0.5967, 0.88, 0.8901], ["Ga", 0.3894, 0.1555, 0.9124], ["O", 0.3431, 0.4222, 0.8322], ["O", 0.5826, 0.4806, 0.4884], ["O", 0.0205, 0.1691, 0.656], ["O", 0.7077, 0.8487, 0.6652], ["O", 0.09, 0.7847, 0.5506], ["Ga", 0.8035, 0.8098, 0.8006], ["O", 0.9826, 0.126, 0.9053], ["O", 0.8417, 0.2146, 0.6101], ["Ga", 0.3062, 0.5136, 0.6219], ["Ga", 0.3831, 0.7806, 0.8252], ["O", 0.4689, 0.5048, 0.7838], ["Ga", 0.0641, 0.4617, 0.6675], ["Ga", 0.8031, 0.8363, 0.6195], ["O", 0.7505, 0.107, 0.8747], ["O", 0.245, 0.1223, 0.9322], ["O", 0.2565, 0.7845, 0.4959], ["O", 0.5706, 0.2775, 0.5437], ["Ga", 0.1575, 0.5832, 0.937], ["Ga", 0.2374, 0.0072, 0.7462], ["Ga", 0.4587, 0.8703, 0.9149], ["Ga", 0.4262, 0.056, 0.8166], ["Ga", 0.0948, 0.4504, 0.5726], ["O", 0.4154, 0.996, 0.94], ["O", 0.7663, 0.2605, 0.5016], ["O", 0.4394, 0.8699, 0.6406], ["O", 0.6963, 0.8097, 0.5089], ["Ga", 0.8591, 0.356, 0.528], ["O", 0.8418, 0.2815, 0.8385], ["O", 0.9274, 0.3699, 0.8994], ["O", 0.4451, 0.5511, 0.8935], ["Ga", 0.2015, 0.842, 0.8979], ["O", 0.1884, 0.5511, 0.6554], ["Ga", 0.3201, 0.435, 0.778], ["Zr", 0.1482, 0.5974, 0.8495], ["O", 0.1312, 0.729, 0.7177], ["O", 0.296, 0.5907, 0.5298], ["Ga", 0.5792, 0.4264, 0.756], ["O", 0.8762, 0.8783, 0.4763], ["Ga", 0.2579, 0.1786, 0.6152], ["O", 0.4798, 0.7446, 0.9458], ["Ga", 0.714, 0.5093, 0.6944], ["Ga", 0.9117, 0.673, 0.6804], ["Ga", 0.9623, 0.029, 0.6604], ["Zr", 0.8227, 0.2275, 0.9036], ["O", 0.159, 0.2301, 0.8613], ["O", 0.678, 0.1282, 0.7114], ["O", 0.2287, 0.2683, 0.6604], ["O", 0.0591, 0.593, 0.5647], ["Zr", 0.3727, 0.4418, 0.9329], ["O", 0.3338, 0.3073, 0.9035], ["O", 0.0799, 0.363, 0.7098], ["Zr", 0.5997, 0.4439, 0.5423], ["O", 0.1946, 0.1837, 0.4922], ["O", 0.2838, 0.0766, 0.7937], ["Zr", 0.1494, 0.1846, 0.801], ["O", 0.3424, 0.9449, 0.7134], ["O", 0.4409, 0.4618, 0.5585], ["O", 0.8686, 0.9249, 0.8852], ["O", 0.5097, 0.6964, 0.833], ["Ga", 0.4301, 0.6186, 0.5574], ["Ga", 0.7807, 0.0408, 0.7325], ["Ga", 0.6674, 0.1589, 0.5256], ["O", 0.5428, 0.4437, 0.9444], ["Ga", 0.4253, 0.5337, 0.6981], ["O", 0.0277, 0.3936, 0.6189], ["O", 0.2694, 0.0431, 0.6417], ["Ga", 0.785, 0.0831, 0.5913], ["O", 0.1526, 0.1322, 0.7358], ["Ga", 0.1174, 0.2219, 0.6948], ["Ga", 0.9981, 0.8957, 0.7298], ["O", 0.211, 0.3198, 0.7786], ["O", 0.3554, 0.3785, 0.4826], ["O", 0.3026, 0.6444, 0.8339], ["O", 0.3434, 0.8426, 0.8768], ["O", 0.5461, 0.0441, 0.6531], ["O", 0.9328, 0.8758, 0.7879], ["O", 0.8465, 0.9873, 0.6272], ["Ga", 0.7126, 0.9772, 0.8933], ["Ga", 0.3588, 0.3157, 0.6831], ["O", 0.6817, 0.3309, 0.8868], ["O", 0.2417, 0.4283, 0.5863], ["O", 0.0021, 0.0884, 0.8205], ["O", 0.6098, 0.2697, 0.633], ["O", 0.3598, 0.6715, 0.6979], ["O", 0.8879, 0.7267, 0.9294], ["O", 0.8007, 0.0444, 0.5384], ["O", 0.9061, 0.8887, 0.9899], ["Ga", 0.575, 0.1932, 0.6805], ["Ga", 0.1665, 0.672, 0.526], ["Ga", 0.5292, 0.2074, 0.591], ["Ga", 0.193, 0.6829, 0.7638], ["Ga", 0.7468, 0.334, 0.6194], ["Ga", 0.8154, 0.9004, 0.526], ["O", 0.0555, 0.0009, 0.5128], ["O", 0.794, 0.7275, 0.8474], ["O", 0.9743, 0.2771, 0.5502], ["O", 0.9173, 0.0279, 0.7144], ["O", 0.8959, 0.3751, 0.9945], ["Ga", 0.1223, 0.9321, 0.5533], ["O", 0.6184, 0.3195, 0.7974], ["Ga", 0.9979, 0.244, 0.6066], ["O", 0.3178, 0.7672, 0.7716], ["Ga", 0.1179, 0.1928, 0.9165], ["Ga", 0.4318, 0.5575, 0.8378], ["O", 0.4483, 0.9095, 0.8066], ["O", 0.7354, 0.2386, 0.9512]]}, "definitions": "The barrier for holes is the channel's valence edge less the insulator's, and that for electrons is the insulator's conduction edge less the channel's. By our own rule, the glass's valence edge passes over one filled level for every 20 anions, which in oxides usually puts it 0.2 to 0.7 eV under the highest, and with nitrogen can put it further. Its conduction edge passes over up to as many empty levels that are spread over fewer than ten atoms.", "run_times": ["r²SCAN and HSE06 on the channel's crystal in our DFT code (8 atoms): 64 s on 16 vCPUs (AMD EPYC).", "melt, quench and vibrations of the glass with PET-MAD, 6 runs (120 atoms): 2,066 to 2,532 s each on 4 vCPUs (AMD EPYC).", "r²SCAN relaxation of the glass in our DFT code, 6 runs (120 atoms): 149 to 357 s each on 16 vCPUs (AMD EPYC, Intel Xeon).", "levels of the glass in our DFT code, once with HSE06 and twice with dielectric-dependent PBE0, 6 runs (120 atoms): 392 to 522 s each on 16 vCPUs (AMD EPYC).", "melt and quench of the insulator on the channel with PET-MAD, 10 runs (281 atoms): 713 to 1,673 s each on 16 vCPUs (AMD EPYC, Intel Xeon).", "r²SCAN relaxation of the stack in our DFT code, 10 runs (281 atoms): 298 to 769 s each on 16 vCPUs (AMD EPYC, Intel Xeon)."]}